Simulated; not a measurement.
{"formula": "AmCm3V4O16", "space_group": "C222", "property": "Bader charges", "method": {"name": "r²SCAN, with Bader's analysis of the density", "program": "our DFT code", "known_error": "In our tests on over 100 crystals, our DFT code's and VASP's mean charges of an element differed by 0.01 e in the median, and by about 0.3 e at most, in perchlorates, where our DFT code's match a calculation with all the electrons."}, "notes": ["A Bader charge is not an oxidation state: in a salt it's usually smaller, and in an alloy it also counts how the atoms share the space.", "Our own script averages the atoms' charges, and gives any maximum of the density on a bond between two like atoms of a non-metal or metalloid to those atoms.", "The values leave out spin–orbit coupling.", "The remaining notes are on the crystal's structure and ground state.", "Nearly all the compounds of Am and Cm from which the hull is built are copies of like elements' compounds, so a missing competing phase is likelier than usual.", "A partly filled 5f shell has several states in r²SCAN, and a calculation can end in one that is up to 0.1 eV per atom above the lowest, with another gap and another ranking of the magnetic orders. In our tests against measurement, r²SCAN bound trivalent americium too weakly, by about 0.8 eV for each Am atom, and tetravalent by 0.4. So it can make americium divalent where it really isn't.", "The ground state's moments on americium are the spins alone, without the orbital moments that spin–orbit coupling brings. In trivalent americium, the usual kind, the orbital moment cancels the spin, so americium may really have no moment.", "r²SCAN puts the filled 5f levels of americium too high and the empty ones too low, so the real gap may be much wider than r²SCAN's, as it was by 1.5 to 2 eV in our tests of three dioxides.", "With spin–orbit coupling a gap in r²SCAN is usually too narrow, so it needn't be nearer the real one than the gap without.", "r²SCAN can choose the wrong magnetic order, or give one to a crystal that really has none."], "structure": {"cell": {"a": 6.415, "b": 10.354, "c": 10.305}, "sites": [["Am", "2a", 0, 0, 0], ["Cm", "2c", 0.5, 0, 0.5], ["Cm", "4k", 0.25, 0.25, 0.2502], ["V", "2b", 0, 0.5, 0], ["V", "2d", 0, 0, 0.5], ["V", "4k", 0.25, 0.25, 0.7503], ["O", "8l", 0.0795, 0.1605, 0.8412], ["O", "8l", 0.0815, 0.3407, 0.6595], ["O", "8l", 0.1691, 0.4104, 0.0915], ["O", "8l", 0.1692, 0.0904, 0.4093]], "relaxed_in": "r²SCAN", "starting_structure": "a guess, made by putting other elements into another crystal's structure, with its cell estimated from like compounds, by learned potentials and a fit to DFT's volumes"}, "values": {"mean_charges_e": {"Am": 2.23, "Cm": 2.23, "V": 2.26, "O": -1.12}, "mean_basin_volumes_Å3": {"Am": 16.8, "Cm": 16.4, "V": 7.5, "O": 15.4}}, "ground_state": {"method": "r²SCAN", "program": "our DFT code", "energy_above_hull_meV_per_atom": 0, "magnetic_order": "ferrimagnetic"}, "run_times": {"this_property": ["Our DFT code, r²SCAN single point with Bader charges (24 atoms, 108 k-points, spin-polarised): 83 s on 16 vCPUs (Intel Xeon)."]}}